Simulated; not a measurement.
{"film": "Mo", "face": "Mo(111)", "precursor": "MoO2Cl2", "co_reactants": ["Si2H6"], "about": "A calculated cycle of thermal atomic layer deposition (ALD), in growth on one face of the film itself, so it says nothing of nucleation on another material. Its values are calculated, and use a measurement only where they say so. The precursor and the process may never have been tried, and volatility wasn't calculated. * marks an adsorbed species, (g) a gas and (s) a solid. Formulas show which atoms are joined, and no multiple bonds.", "caveat": "In rev-vdW-DF2's tests of this slab with Cl, CO and an adatom, a finer k-mesh than the energies' moved an energy of adsorption by up to 0.03 eV (1.5%), a wider cell (where the site was the same) by 0.010 eV (0.6%), and more held layers by 0.06 eV (3.7%), where the percentages are of those energies' mean size.", "series": ["Thermal ALD on Mo(111) with Si2H6, in which the metal's precursor changes", "Thermal ALD on Mo(111) from MoO2Cl2, in which the co-reactant changes", "Thermal ALD from MoO2Cl2 and Si2H6, in which the film or its face changes"], "conditions": "MoO2Cl2 at 10 Pa for 2 s, then Si2H6 at 100 Pa for 10 s, each followed by 5 s in vacuum.", "method": {"slab": "The slab was cut from the crystal at rev-vdW-DF2's lattice (a = 3.149 Å), and is 9.7 Å thick, with its lowest 50% of atoms held. In rev-vdW-DF2 its surface energy is 8% above that of the lowest face that was tried, (110).", "dft": "Plane-wave PAW DFT in our DFT code. Each adsorbed fragment and each step was calculated alone on a slab about 11 to 14 Å wide. Learned potentials proposed poses and paths, and rev-vdW-DF2 gave the structures and the adsorbates' harmonic vibrations. r²SCAN+rVV10, optB88-vdW and RPBE are single points on those. optB88-vdW is close kin to rev-vdW-DF2, so their agreement shows little. RPBE has no dispersion, and can leave a molecule unbound on those structures, which acts as a false barrier to its landing, so its kinetics means little for bulky precursors.", "network": "The steps were listed by rule: the loss of each ligand, the scissions of small fragments, chosen transfers of H and of ligands, and the ways to volatile products. A step outside that list may be faster. A metal complex or silane that any of our cycles doses is taken only in the pose in which it lands, even where a step makes it on the face. Some have a form that is lower by 0.2 to about 2 eV, so such a step can be far too slow.", "rates": "Harmonic transition-state theory, on the adsorbates' own modes less a saddle's lowest, with those under 50 cm⁻¹ raised to that, and ideal gases with their full entropy. There's no tunnelling, and equivalent paths count once. Diffusion and a molecule's landing in its adsorbed state are assumed to have no barrier. An atom joins or leaves a solid, with no barrier, as a bare adatom. On a flat face a lone one usually lies well above the solid, so the last ligand may leave more easily at a real step or island. A metal atom can also do so with one of the face's O, as at a kink, and in a further run with one halogen. Either can give etching, which may or may not be real. Where DFT's layers of a compound film's own elements, or of Al or Zn, gather into islands, atoms also pass straight between those and the solids, which can speed etching as well as growth, though a step's values are a lone adatom's. Other atoms first have to leave theirs.", "simulation": "Our own mean-field rate equations, with 15 sites a nm² and nothing fitted to measurements, ran from the clean face for up to 100 cycles. Residues can go on building up for thousands, so even a growth that isn't marked as still changing may later fall, or stop. By-products never return, one with a metal, Si or B but no C or H leaves no faster than its vapour pressure in that functional allows (where it isn't also a reactant, and the calculated solids and 100 Pa of O2 can make it up; RPBE's is often many powers of ten above the others', and can give false etching), and the face keeps its structure. In a cycle, residues stay on top and block the face, and a solid that their chemical potentials favour is only noted. The precursor was also run by itself, on the steps that all its cycles on this face share, and once more with its metal's carbides, nitrides, oxides and phosphides free to grow and one atomic layer of the film within reach. Any carbon of its own can also become graphite, with no barrier, in a third such run, and in no other. In those three its own O, and its N except on a nitride, are crowded as its other fragments are. No other solid has a surface of its own, so the model can miss the growth of an oxide that ends a real window. The cycles ended sooner only where they repeated exactly, or were very slow to integrate. Any others are marked as still changing if their deposit varied by over 5% plus 0.005 atoms a nm² in the last 30, unless they swing. A swing's mean can depend on the time steps. Si or B that nothing takes up stays adsorbed, so its dose limits itself by assumption. Bare foreign adatoms that are under 1e-20 a site name no solid, unless the face also holds islands of them, or bare carbon chains.", "crowding": "A fragment's binding weakens as in DFT's layers of it, or of one with the same two or more atoms other than H, and steeply beyond the densest, which a small cell can make too sharp for a large ligand. Any other, and NH3, is raised by the layer's spreading pressure times its van der Waals footprint, and if it's volatile by at most its binding. Any attraction in DFT's layers is left out, unless single atoms gather into islands. A gas with a calculated vapour pressure counts as volatile above 1e-4 Pa, a sharp switch that can itself start or stop the growth. Only this cycle's own layers lend their curves, so another cycle on this face may crowd the same fragment differently. A molecule that may lie on top of the layer takes almost no room, so one that evaporates slowly can pile up past a layer. A metal complex's saddle is raised as its reactants are, and any other by the mean of its two sides. There are no hydrogen bonds between unlike species, so NH3 and H2O are hindered too much. In 5678 of our rev-vdW-DF2 calculations of a fragment or a saddle in a layer of another, made after this rule was chosen, the mean rise was 0.52 eV, and 0.80 eV by this rule, whose mean error was 0.50 eV (77% of the rises' mean size). 40% of those layers were of O, CO, Cl or F, and 75% on pure metals. A full layer can jam, since a step's products need their whole size in it, which can give a false lack of growth. Growth can be very sensitive to those sizes: making one residue 7% smaller cut one cycle's a hundredfold, and giving fragments that differ only in H their own sizes, in place of one, moved some onsets by over 200 K, in several functionals alike. The model also assumes that H crowds only H, that bare metal atoms crowd only each other, that a co-reactant's own O, N, halogen, Si, B, Al or Zn species crowd only each other (but for O beside a halide or oxide precursor), and that all the rest crowd each other. In DFT's layers those groups do crowd each other. The assumption stands in for a real layer's defects and for reactions on top of it, so the groups' amounts can add up to more than a real face holds. One further run has a single group. MoO and MoOH take MoO2's curve, scaled by their footprints."}, "checks_against_measurements": ["This model missed our pass mark against published processes (70% of each outcome right, and temperatures within 50 K, better than guessing their median and 75% in order). So did an earlier version, whose cases guided its changes. It ran at its own doses, on flat faces, and is fitted to no case, but wasn't built blind to any. Growth counted, self-limited or not, at any temperature that the paper tried, unless one foreign solid stayed favoured. The figures are rev-vdW-DF2's. Its new cases are too few for a pass. Of 6 processes that grew the metal, it grew it in 3, but all of those are just old cases with one more dose. In 6 that grew an oxide or a nitride, it grew no metal, but nothing else either. For 7 precursors, its temperatures of decomposition were a mean 219 K from the published ones (42% of the absolute temperature; +162 K with its sign), or 120 K (23%; +40 K) if their carbon can become graphite, against 85 K for guessing their median. Many of the published ones are only upper bounds, and one is disputed. On the old cases, which are no test of the changes, it grew the metal in 19 of the 24 that did (RPBE in 4, and rev-vdW-DF2 in 2 if every adsorbate crowds every other), and wrongly in 3 of the 11 that didn't. It was off by 78 K (16%; +58 K) in 18 lowest reported temperatures of growth, against 47 K for guessing, and by 267 K (50%; +255 K) in 8 of decomposition, or 126 K (24%; +37 K) with graphite, against 86 K. Temperatures outside 50 to 650 °C count as those ends, and without graphite 9 of the 15 precursors didn't decompose below 650 °C. Most of the processes that grew the metal burn the ligands of Ru, Rh or Ir, and none confirms the model's growth from a chloride, or of a silicide or an aluminide.", "The model also missed our pass mark on published processes for Co, Cu, Ni, Pt, W and four nitrides, with no silicide or aluminide among them. They were listed beforehand, but the model was then changed after runs on closely related cycles, and a few weren't calculated. In rev-vdW-DF2 it grew the metal in 13 of 15 that did (7 if every adsorbate crowds every other, and 4 in RPBE), though two of those were only a Cu precursor's own decomposition. The count stayed at 13 until more of nitrogen's steps were added, which made it 14, but that came after these results had been seen, so the gain is no test. It grew the metal in just 2 of 12 more that had been set aside as poorer tests. It grew a conducting nitride in 2 of 10 that did, and only from 450 °C. Of 28 that gave an oxide, another nitride or nothing, it wrongly grew the conductor in 11 (4 with that crowding), and nothing in 14. With O₂ or O₃ as the only co-reactant, all 12 processes of Co, Cu, Ni and W really gave oxides, but it gave the metal in 7. It was off by a mean 122 K (23% of the absolute temperature; +89 K with its sign) in 11 lowest reported temperatures of growth, most of all on the nitrides, against 79 K for guessing their median. In 11 temperatures of decomposition, many only bounds and none on Cu or Ni, it was off by 264 K (51%; +264 K), or 135 K (26%; +84 K) with graphite, against 66 K. Those figures count as 650 °C the 2 that didn't grow below that, and the 7 that didn't decompose (1 with graphite).", "Against the tabulated enthalpies of 26 whole reactions of 12 precursors (halides, carbonyls and RuO₄), for each molecule of precursor, the mean absolute error was 1.57 eV (47% of the mean size) in rev-vdW-DF2, 1.59 (47%) in r²SCAN+rVV10, 1.94 (57%) in optB88-vdW and 1.76 (52%) in RPBE. Every one was too far uphill in every method, so the methods' spread doesn't show this error. VASP repeated three of them in all but RPBE, and was a further 0.05 to 0.36 eV uphill (2% to 13% of the error). In rev-vdW-DF2, 93 differences between them of over 0.3 eV (5.1 on average) were 15% off, and 95% had the right sign. So rev-vdW-DF2 missed our pass mark (0.5 eV and 15%). For 3 that burn two precursors' ligands, the mean absolute error was 5.53 eV (8.9% of the mean size) in rev-vdW-DF2, 4.46 (7.1%) in r²SCAN+rVV10, 5.67 (9.1%) in optB88-vdW and 4.88 (7.8%) in RPBE. So rev-vdW-DF2 missed our pass mark (the same).", "Against 15 barriers of small molecules on Ru, Rh, Ir and NiAl, derived from measurements (three are those of functionals that match molecular beams, one of them RPBE), the mean absolute error was 0.41 eV (46% of the mean size) in rev-vdW-DF2, 0.50 (55%) in r²SCAN+rVV10, 0.35 (39%) in optB88-vdW and 0.16 (18%) in RPBE. On average rev-vdW-DF2 put the 7 from the gas 0.56 eV (77%) too low, the 5 splittings on the surface 0.29 eV (31%) too low and the 3 recombinations 0.28 eV (22%) too high. In rev-vdW-DF2, 29 differences between them of over 0.2 eV (0.87 on average) were 58% off, and 86% had the right sign. So rev-vdW-DF2 missed our pass mark (0.2 eV and 25%, with differences under 50% off and 85% right in sign). RPBE met it. Trends between faces are barely tested. No measured case had a halogen, a precursor or a large ligand, or was on Mo or a silicide.", "Against 9 binding energies of H, O and small molecules on Ru, Rh and Ir, derived from measurements, the mean absolute error was 0.33 eV (29% of the mean size) in rev-vdW-DF2, 0.49 (43%) in r²SCAN+rVV10, 0.33 (29%) in optB88-vdW and 0.29 (25%) in RPBE. In rev-vdW-DF2, all of them were too strong. RPBE's error is mostly that of NH₃ and two alkanes, which it binds too weakly or not at all. In rev-vdW-DF2, 7 differences between them of over 0.2 eV (0.61 on average) were 25% off, and 100% had the right sign. So rev-vdW-DF2 missed our pass mark (0.2 eV and 25%, with differences under 50% off and 85% right in sign). Trends between faces are barely tested. No measured case had a halogen, a precursor or a large ligand, or was on Mo or a compound."], "this_network": {"fragments": 49, "steps": {"with a saddle": 51, "with no saddle on their lowest proposed path": 8, "with an estimated top": 10, "dropped, since a fragment of theirs falls apart by itself": 7}, "layers": 10}, "how_steps_are_given": "Each functional's list is the reaction energy and the barrier (electronic, in eV), and log10 of the rate constant per second at 200, 300 and 400 °C. All are for the bare face, and count from reactants that lie apart, so crowding changes them. A rate is the constant times each reactant's coverage, and a landing's is for one site at its dose's pressure. The bonds and the prefactor are rev-vdW-DF2's, and the prefactor goes with the electronic barrier at 300 °C. The lists of fastest steps rank only scissions, chosen transfers and desorption, and not additions or most other reverse steps, which may be faster.", "cycle": {"simulation": "rev-vdW-DF2's at 575 °C", "outcome": "self-limited growth, with solid SiO2 favoured", "its last cycle's balance for each Mo atom, to two figures, without traces but with side reactions, which an endless supply of gas can make huge": "4.6 MoO2Cl2(g) + 2.4 Si2H6(g) → Mo(s) + 0.058 MoOCl2(g) + 3.5 MoO2Cl(g) + 2.8 SiCl2(g) + 2 SiO(g) + 7.2 H2(g)", "doubt": "For its gases to leave at 575 °C, the model's crowding has to weaken their binding: MoO2Cl's by at least 3.5 eV and SiO's by at least 1.2 eV. On a real face they may stay, or react in another way.", "route": "One closed route along that cycle's net flows, for one unit of Mo. Others run beside it, so its net reaction needn't be the balance.", "net": {"reaction": "MoO2Cl2(g) + 3/2 Si2H6(g) → Mo(s) + SiCl2(g) + 2 SiO(g) + 9/2 H2(g)", "electronic energy, and free energy at 200, 300 and 400 °C with each gas at 1 bar, in eV": {"rev-vdW-DF2": [2.76, -0.45, -1.06, -1.67], "r²SCAN+rVV10": [3.73, 0.52, -0.09, -0.7], "optB88-vdW": [2.85, -0.36, -0.96, -1.57], "RPBE": [3.19, -0.01, -0.62, -1.23]}, "agreement": "The functionals agree on the sign at 300 °C, where they differ by up to 0.97 eV, or 142% of its mean size.", "by_other_methods": {"about": "Enthalpy at 298 K, partly from measurement. The gases and the solid's free atoms are in each method, in Gaussians, with rev-vdW-DF2's vibrations. The atoms condense by their elements' measured enthalpies of sublimation (CRC Handbook, 2000), and a compound forms from its elements in rev-vdW-DF2. It has no spin–orbit coupling, whose lowering of a heavy atom would put deposition further downhill. No rate or simulation uses it. Against the tabulated enthalpies of 12 reductions of gaseous halides and oxides by H₂, the mean absolute error was 0.46 eV (20% of the mean size) in ωB97M-V, 0.55 (23%) in ωB97M(2) and 0.35 (15%) in CCSD(T). So ωB97M-V missed our pass mark (0.5 eV and 15%). On the 26 reactions by which the slabs' methods were checked, the mean absolute error was 0.72 eV (21% of the mean size) in ωB97M-V, 0.85 (25%) in ωB97M(2) and 0.32 (9.4%) in CCSD(T). On the 3 that burn ligands, the mean absolute error was 1.68 eV (2.7% of the mean size) in ωB97M-V, 1.68 (2.7%) in ωB97M(2) and 0.32 (2.1%) in CCSD(T) (on the 1 that gave a value). No scored case had Rh or Ir.", "enthalpy_at_25_°C_eV": {"CCSD(T)": 1.56, "ωB97M-V": 0.91, "ωB97M(2)": 1.92}}}, "doses": [{"dose": "MoO2Cl2", "sum": "MoO2Cl2(g) + Si* → Mo(s) + SiCl2(g) + 2 O*", "steps": [{"step": "MoO2Cl2(g) → MoO2Cl2*", "rev-vdW-DF2": [-6.17, 0.0, 3.8, 3.7, 3.7], "r²SCAN+rVV10": [-6.83, 0.0, 3.8, 3.7, 3.7], "optB88-vdW": [-6.05, 0.0, 3.8, 3.7, 3.7], "RPBE": [-4.25, 0.0, 3.8, 3.7, 3.7]}, {"step": "MoO2Cl2* → MoO2Cl* + Cl*, with no saddle by assumption", "note": "Many starts of MoO2Cl2* fell apart as they relaxed on the learned potential PET-MAD, so the simulation lets it split and rejoin with no saddle, beside any path that has one. DFT didn't test that.", "reaction_energy_eV": {"rev-vdW-DF2": -0.64, "r²SCAN+rVV10": -0.72, "optB88-vdW": -0.68, "RPBE": -0.75}}, {"step": "MoO2Cl* → MoO2* + Cl*", "rev-vdW-DF2": [-0.06, 0.26, 10.3, 10.8, 11.1], "r²SCAN+rVV10": [-0.07, 0.32, 9.7, 10.2, 10.7], "optB88-vdW": [-0.07, 0.22, 10.6, 11.1, 11.4], "RPBE": [-0.01, 0.18, 11.1, 11.4, 11.7], "bonds_at_the_saddle": "Mo–Cl 3.59 Å", "log10_prefactor": 13.0}, {"step": "MoO2* → MoO* + O*", "rev-vdW-DF2": [0.47, 1.13, 1.3, 3.4, 4.8], "r²SCAN+rVV10": [0.54, 1.25, 0.0, 2.3, 3.9], "optB88-vdW": [0.49, 1.12, 1.4, 3.5, 4.9], "RPBE": [0.42, 0.93, 3.4, 5.1, 6.3], "bonds_at_the_saddle": "Mo–O 2.90 Å", "log10_prefactor": 13.3}, {"step": "MoO* → Mo(s) + O*, as at a kink, with no saddle by assumption", "reaction_energy_eV": {"rev-vdW-DF2": -0.01, "r²SCAN+rVV10": -0.02, "optB88-vdW": 0.01, "RPBE": 0.3}}, {"step": "Cl* + Si* → SiCl*", "note": "Its lowest proposed path had no saddle. Any further barrier is the height of a pose on that path over the lowest one.", "rev-vdW-DF2": [1.3, 1.3, -0.5, 2.0, 3.8], "r²SCAN+rVV10": [1.49, 1.49, -2.4, 0.4, 2.4], "optB88-vdW": [1.3, 1.3, -0.5, 2.1, 3.8], "RPBE": [1.08, 1.08, 1.9, 4.0, 5.5], "log10_prefactor": 13.5}, {"step": "SiCl* + Cl* → SiCl2*", "note": "In DFT further bonds parted beyond its top.", "rev-vdW-DF2": [1.22, 1.29, -1.7, 0.7, 2.4], "r²SCAN+rVV10": [1.48, 1.59, -4.9, -1.9, 0.2], "optB88-vdW": [1.12, 1.19, -0.6, 1.6, 3.2], "RPBE": [1.3, 1.38, -2.7, -0.1, 1.7], "bonds_at_the_saddle": "Cl–Si 2.75 Å", "log10_prefactor": 12.1}, {"step": "SiCl2* → SiCl2(g)", "rev-vdW-DF2": [3.43, 3.43, -18.8, -12.6, -8.3], "r²SCAN+rVV10": [3.86, 3.86, -23.4, -16.4, -11.6], "optB88-vdW": [3.4, 3.4, -18.6, -12.4, -8.2], "RPBE": [2.62, 2.62, -10.2, -5.5, -2.3], "log10_prefactor": 17.5}]}, {"dose": "Si2H6", "sum": "3/2 Si2H6(g) + 2 O* → 2 SiO(g) + 9/2 H2(g) + Si*", "steps": [{"step": "Si2H6(g) → Si2H6*", "times": "3/2", "rev-vdW-DF2": [-2.02, 0.0, 5.0, 5.0, 4.9], "r²SCAN+rVV10": [-2.3, 0.0, 5.0, 5.0, 4.9], "optB88-vdW": [-1.88, 0.0, 5.0, 5.0, 4.9], "RPBE": [-1.05, 0.0, 5.0, 5.0, 4.9]}, {"step": "Si2H6* → SiH2SiH2* + 2 H*, with no saddle by assumption", "times": "3/2", "note": "Many starts of Si2H6* fell apart as they relaxed on the learned potential PET-MAD, so the simulation lets it split and rejoin with no saddle, beside any path that has one. DFT didn't test that.", "reaction_energy_eV": {"rev-vdW-DF2": -2.38, "r²SCAN+rVV10": -2.67, "optB88-vdW": -2.3, "RPBE": -2.38}}, {"step": "SiH2SiH2* → 2 SiH2*", "times": "3/2", "rev-vdW-DF2": [-1.34, 0.66, 6.9, 8.0, 8.8], "r²SCAN+rVV10": [-1.62, 0.75, 5.9, 7.2, 8.1], "optB88-vdW": [-1.13, 0.64, 7.1, 8.2, 9.0], "RPBE": [-1.25, 0.7, 6.5, 7.7, 8.6], "bonds_at_the_saddle": "Si–Si 3.24 Å", "log10_prefactor": 13.8}, {"step": "SiH2* → SiH* + H*", "times": "3", "rev-vdW-DF2": [-0.32, 0.11, 12.2, 12.4, 12.5], "r²SCAN+rVV10": [-0.37, 0.09, 12.3, 12.5, 12.6], "optB88-vdW": [-0.32, 0.12, 12.0, 12.2, 12.4], "RPBE": [-0.33, 0.11, 12.1, 12.3, 12.5], "bonds_at_the_saddle": "Si–H 1.82 Å", "log10_prefactor": 13.3}, {"step": "SiH* → Si* + H*", "times": "3", "rev-vdW-DF2": [-0.44, 0.15, 11.8, 12.1, 12.2], "r²SCAN+rVV10": [-0.5, 0.15, 11.8, 12.1, 12.2], "optB88-vdW": [-0.44, 0.16, 11.7, 12.0, 12.2], "RPBE": [-0.44, 0.16, 11.7, 12.0, 12.2], "bonds_at_the_saddle": "Si–H 1.81 Å", "log10_prefactor": 13.4}, {"step": "Si* + O* → SiO*", "times": "2", "rev-vdW-DF2": [0.41, 0.86, 3.9, 5.5, 6.6], "r²SCAN+rVV10": [0.5, 1.0, 2.3, 4.2, 5.5], "optB88-vdW": [0.37, 0.83, 4.2, 5.7, 6.8], "RPBE": [0.2, 0.71, 5.4, 6.7, 7.7], "bonds_at_the_saddle": "O–Si 2.46 Å", "log10_prefactor": 13.0}, {"step": "SiO* → SiO(g)", "times": "2", "rev-vdW-DF2": [4.12, 4.12, -26.8, -19.3, -14.1], "r²SCAN+rVV10": [4.7, 4.7, -33.0, -24.4, -18.4], "optB88-vdW": [3.96, 3.96, -25.1, -17.9, -12.9], "RPBE": [3.64, 3.64, -21.7, -15.0, -10.4], "log10_prefactor": 16.9}, {"step": "2 H* → H2*", "times": "9/2", "rev-vdW-DF2": [0.9, 1.0, 2.9, 4.7, 6.0], "r²SCAN+rVV10": [1.05, 1.12, 1.6, 3.7, 5.1], "optB88-vdW": [0.91, 1.03, 2.6, 4.5, 5.8], "RPBE": [0.9, 1.0, 2.9, 4.7, 6.0], "bonds_at_the_saddle": "H–H 1.21 Å", "log10_prefactor": 13.5}, {"step": "H2* → H2(g)", "times": "9/2", "rev-vdW-DF2": [0.22, 0.22, 12.4, 12.7, 12.9], "r²SCAN+rVV10": [0.3, 0.3, 11.6, 12.0, 12.3], "optB88-vdW": [0.19, 0.19, 12.8, 13.0, 13.1], "RPBE": [0.03, 0.03, 13.0, 13.1, 13.1], "log10_prefactor": 14.7}]}]}, "competing_reactions": {"fastest_steps_of_each_reactant_and_ligand": {"MoO2Cl2*": [{"step": "MoO2Cl2* → MoO2Cl* + Cl*", "rev-vdW-DF2": [-0.64, 0.1, 12.0, 12.2, 12.3], "r²SCAN+rVV10": [-0.72, 0.13, 11.7, 11.9, 12.1], "optB88-vdW": [-0.68, 0.08, 12.2, 12.3, 12.4], "RPBE": [-0.75, 0.0, 13.0, 13.1, 13.1], "bonds_at_the_saddle": "Mo–Cl 2.88 Å", "log10_prefactor": 13.1}, {"step": "MoO2Cl2* → MoOCl2* + O*", "rev-vdW-DF2": [-0.16, 0.56, 7.3, 8.3, 9.1], "r²SCAN+rVV10": [-0.16, 0.64, 6.5, 7.6, 8.5], "optB88-vdW": [-0.18, 0.5, 7.9, 8.8, 9.5], "RPBE": [-0.22, 0.38, 9.3, 10.0, 10.4], "bonds_at_the_saddle": "Mo–O 2.74 Å", "log10_prefactor": 13.3}, {"step": "MoO2Cl2* + Si* → MoO2Cl* + SiCl*", "rev-vdW-DF2": [0.66, 0.66, 6.9, 8.2, 9.2], "r²SCAN+rVV10": [0.76, 0.76, 5.9, 7.4, 8.2], "optB88-vdW": [0.62, 0.62, 7.4, 8.6, 9.5], "RPBE": [0.33, 0.33, 10.1, 10.6, 10.9], "bonds_at_the_saddle": "Mo–Cl 3.12 Å, Cl–Si 2.69 Å", "log10_prefactor": 14.1}, {"step": "MoO2Cl2* → MoO2Cl2(g)", "rev-vdW-DF2": [6.17, 6.17, -46.4, -35.1, -27.2], "r²SCAN+rVV10": [6.83, 6.83, -53.4, -40.9, -32.1], "optB88-vdW": [6.05, 6.05, -45.2, -34.1, -26.3], "RPBE": [4.25, 4.25, -26.0, -18.3, -12.8], "log10_prefactor": 19.1}], "Si2H6*": [{"step": "Si2H6* → SiH2SiH2* + 2 H*, with no saddle by assumption", "values": "as above"}, {"step": "Si2H6* → SiH3SiH2* + H*", "rev-vdW-DF2": [-1.57, 0.04, 12.7, 12.8, 12.8], "r²SCAN+rVV10": [-1.79, 0.06, 12.5, 12.6, 12.7], "optB88-vdW": [-1.45, 0.04, 12.8, 12.8, 12.9], "RPBE": [-1.62, 0.06, 12.5, 12.6, 12.7], "bonds_at_the_saddle": "Si–H 2.26 Å", "log10_prefactor": 13.2}, {"step": "Si2H6* → 2 SiH3*", "rev-vdW-DF2": [-3.29, 0.02, 12.5, 12.5, 12.5], "r²SCAN+rVV10": [-3.78, 0.0, 12.8, 12.7, 12.7], "optB88-vdW": [-2.99, 0.07, 12.0, 12.1, 12.2], "RPBE": [-3.19, 0.04, 12.3, 12.3, 12.4], "bonds_at_the_saddle": "Si–Si 2.40 Å", "log10_prefactor": 12.7}, {"step": "Si2H6* → Si2H6(g)", "rev-vdW-DF2": [2.02, 2.02, -4.8, -1.0, 1.7], "r²SCAN+rVV10": [2.3, 2.3, -7.7, -3.4, -0.4], "optB88-vdW": [1.88, 1.88, -3.2, 0.3, 2.7], "RPBE": [1.05, 1.05, 5.6, 7.6, 8.9], "log10_prefactor": 16.8}]}, "the_precursor_alone": {"about": "One dose and purge of the precursor on the clean face at 400 °C, in rev-vdW-DF2's simulation.", "gases_given_off_less_taken_up_per_nm2": {"MoO2Cl2(g)": -4.8, "MoOCl3(g)": 2.1, "MoCl4(g)": 0.018}, "left_on_each_nm2": {"MoO2Cl*": 3.0, "Mo*": 0.97, "O*": 0.96, "MoO2*": 0.17, "Cl*": 0.071}, "doubt": "For its gases to leave at 400 °C, the model's crowding has to weaken their binding: MoOCl3's by at least 4.7 eV. On a real face they may stay, or react in another way.", "one_of_its_routes": "1/5 Mo(s) + MoO2Cl2(g) → 2/5 MoOCl3(g) + 4/5 MoO2Cl*", "steps": [{"step": "MoO2Cl2(g) → MoO2Cl2*", "values": "as above"}, {"step": "MoO2Cl2* → MoO2Cl* + Cl*, with no saddle by assumption", "values": "as above"}, {"step": "MoO2Cl* → MoOCl* + O*", "times": "1/5", "rev-vdW-DF2": [0.34, 0.93, 3.6, 5.3, 6.6], "r²SCAN+rVV10": [0.4, 1.08, 2.1, 4.1, 5.5], "optB88-vdW": [0.35, 0.89, 4.1, 5.7, 6.9], "RPBE": [0.42, 0.63, 6.8, 8.0, 8.8], "bonds_at_the_saddle": "Mo–O 3.33 Å", "log10_prefactor": 13.5}, {"step": "MoOCl* + 2 Cl* → MoOCl3(g)", "times": "2/5", "note": "No minimum was found for MoOCl3*, whose pieces stand for it.", "rev-vdW-DF2": [7.35, 7.35, -59.2, -45.7, -36.3], "r²SCAN+rVV10": [7.95, 7.95, -65.7, -51.0, -40.8], "optB88-vdW": [7.26, 7.26, -58.3, -45.0, -35.6], "RPBE": [5.57, 5.57, -40.2, -30.0, -22.9], "log10_prefactor": 18.9}, {"step": "Mo(s) + O* → MoO*, as at a kink, with no saddle by assumption", "times": "1/5", "reaction_energy_eV": {"rev-vdW-DF2": 0.01, "r²SCAN+rVV10": 0.02, "optB88-vdW": -0.01, "RPBE": -0.3}}, {"step": "MoO* + Cl* → MoOCl*", "times": "1/5", "rev-vdW-DF2": [-0.07, 0.26, 9.5, 10.0, 10.3], "r²SCAN+rVV10": [-0.07, 0.3, 9.0, 9.6, 10.0], "optB88-vdW": [-0.07, 0.27, 9.4, 9.9, 10.2], "RPBE": [0.01, 0.31, 8.9, 9.5, 9.9], "bonds_at_the_saddle": "Mo–Cl 3.17 Å", "log10_prefactor": 12.3}]}, "by_thermodynamics": {"about": "Each reactant's most favourable overall reaction by itself or with the film, whatever its rate, among the calculated solids and this network's gases, by rev-vdW-DF2's free energy at 300 °C.", "MoO2Cl2": {"reaction": "Mo(s) + MoO2Cl2(g) → MoCl2(s) + MoO2(s)", "electronic energy, and free energy at 200, 300 and 400 °C with each gas at 1 bar, in eV": {"rev-vdW-DF2": [-2.43, -1.24, -1.0, -0.77], "r²SCAN+rVV10": [-2.87, -1.68, -1.44, -1.21], "optB88-vdW": [-2.7, -1.51, -1.27, -1.04], "RPBE": [-0.61, 0.58, 0.81, 1.04]}, "agreement": "The functionals disagree on the sign at 300 °C, where they differ by up to 2.25 eV, or 199% of its mean size."}, "Si2H6": {"reaction": "6 Mo(s) + Si2H6(g) → 2 Mo3Si(s) + 3 H2(g)", "electronic energy, and free energy at 200, 300 and 400 °C with each gas at 1 bar, in eV": {"rev-vdW-DF2": [-2.99, -3.95, -4.12, -4.3], "r²SCAN+rVV10": [-3.22, -4.17, -4.35, -4.53], "optB88-vdW": [-2.51, -3.47, -3.64, -3.82], "RPBE": [-2.61, -3.56, -3.74, -3.92]}, "agreement": "The functionals agree on the sign at 300 °C, where they differ by up to 0.71 eV, or 18% of its mean size."}}, "decomposition_in_the_gas": {"method": "Single points in Gaussian bases in our DFT code, on PBE0-D3(BJ) structures, for the single steps that a search with the learned potential OrbMol-v2 found likeliest. Saddles have transition-state theory's rates, and bonds that break without one a ceiling, from rejoining at every collision. The rates are for 10 Pa of the vapour in 100 Pa of N2, and are forward ones alone, so less is lost where the products rejoin. Surfaces, chains and routes of several steps aren't counted, and can be far faster. Against 5 measured rates of silanes' and aluminium alkyls' eliminations at high pressure, the rates were off by a mean factor of 18.1 in ωB97M-V, 19.8 in PBE0-D3(BJ) and 86.0 in r²SCAN-D4. As free-energy barriers, in ωB97M-V, 8 differences between them of over 0.2 eV (0.68 on average) were 29% off, and 100% had the right sign. So ωB97M-V missed our pass mark (tenfold, with differences under 50% off and 85% right in sign). No transition metal's rate was checked, nor the slowing at low pressure. These rates aren't in the simulation.", "MoO2Cl2": {"fastest_at_400_°C": "MoO2Cl2 → MoO2Cl + Cl", "log10 of a ceiling on the calculated channels' forward rate per second at 200, 300 and 400 °C": {"ωB97M-V": [-27.8, -20.4, -15.4], "PBE0-D3(BJ)": [-28.8, -21.3, -16.1], "r²SCAN-D4": [-30.6, -22.7, -17.2], "ωB97M(2)": [-29.0, -21.4, -16.2], "CCSD(T)": [-27.8, -20.5, -15.4]}}, "Si2H6": {"fastest_at_400_°C": "Si2H6 → SiH4 + SiH2", "doubts": ["Some of these results are doubtful; see the notes after them."], "log10 of the calculated channels' forward rate per second at 200, 300 and 400 °C": {"ωB97M-V": [-7.6, -3.8, -1.2], "PBE0-D3(BJ)": [-9.8, -5.4, -2.5], "r²SCAN-D4": [-9.9, -5.5, -2.6], "ωB97M(2)": [-8.0, -4.1, -1.5], "CCSD(T)": [-8.0, -4.1, -1.5]}, "notes_on_the_results": {"doubts": ["This molecule is one of the check's. At 327 °C and high pressure, ωB97M-V's rate for single molecules is 25 times too fast."]}}}}, "simulated_growth": {"about": "Simulated every 25 °C. Growth is the metal's atoms a nm² in the last cycle, and counts from 0.15. It's unlimited, as in chemical vapour deposition, if it's over 30 or if a dose of the precursor by itself still deposits over a quarter as much after 200 to 1,900 s of it, on the shared steps, which lack any traps or routes that this cycle's add. That deposit may then still be changing, by tenfold or more. What one reactant deposits otherwise is named at about that share, and etching is a net loss of the metal. Such rates assume an endless supply of gas. Self-limited growth needn't be saturated, since the cycle may clear the residues that stop a reactant by itself. A window is where growth is self-limited, the metal's share of the deposit is within 9 at.% of the film's, the precursor doesn't go on depositing with its residues, and no foreign solid is named. One is named only if it's favoured at the end of every dose (in unlimited growth, of the precursor's), among the elements and the incomplete set of compounds, nearly all binary, that were calculated. The face also has to hold over one atom a nm² of each of its foreign elements, even if only in whole ligands, so a solid may be favoured within a window too. Of several, the one that gains most for each of its atoms is named, though another may be more stable. All four functionals put every checked deposition from a halide, a carbonyl or RuO4 too far uphill, by about half of its enthalpy's mean size, so a lack of growth, or etching, may be false even where they agree.", "doubt": "MoO2Cl or SiO leaves as fast as its vapour pressure in the model allows at 550 to 650 °C in rev-vdW-DF2; 500 °C in r²SCAN+rVV10; 475 to 650 °C in optB88-vdW; 425 to 550 °C in RPBE. That rate is an upper bound, and the pressure can be several powers of ten off, so any etching, onset or end of growth there is unsure. In rev-vdW-DF2 at 50 to 75 and 250 to 650 °C the cycles leave over 1.5 units of adsorbed oxide on each nm². Its crowding is from DFT's layers, which from 5 or 6 units a nm² are two storeys of linked oxide, so a real face may go on oxidising. Those curves are unsure among O*, and any oxyhalides keep their footprints. ", "rev-vdW-DF2": {"outcomes": {"50 to 550 °C": "no growth of Mo, with solid SiO2 favoured", "575 to 650 °C": "self-limited growth, with solid SiO2 favoured"}, "°C": [100, 150, 200, 250, 300, 350, 400], "Mo in a cycle": [0, 0, 0, 0.0055, 0, 0, 0], "Mo from the precursor alone": [0, 0, 0, -0.016, -0.0056, 0, 0], "still_changing_in_the_last_cycle": "300 °C", "at_400_°C_where_the_cycles_give_no_growth": {"left_on_each_nm2": {"Si*": 17, "MoO2*": 7.7, "O*": 3.7, "Mo*": 0.97}, "most_limiting_step": "The face is still slowly filling with O, of which the doses remove less than they bring."}}, "r²SCAN+rVV10": {"outcomes": {"50 to 550 °C": "no growth of Mo, with solid SiO2 favoured", "575 to 650 °C": "etching, with solid SiO2 favoured"}, "°C": [100, 150, 200, 250, 300, 350, 400], "Mo in a cycle": [0, 0, 0, 0, 0, 0, -0.0054], "Mo from the precursor alone": [0, 0, 0, -0.011, -0.011, 0, -0.006], "still_changing_in_the_last_cycle": "400 °C", "at_400_°C_where_the_cycles_give_no_growth": {"left_on_each_nm2": {"Si*": 18, "MoO2*": 6.4, "O*": 3.9, "MoO3*": 0.63}}}, "optB88-vdW": {"outcomes": {"50 to 575 °C": "no growth of Mo, with solid SiO2 favoured", "600 to 650 °C": "self-limited growth, with solid SiO2 favoured"}, "°C": [100, 150, 200, 250, 300, 350, 400], "Mo in a cycle": [0, 0, 0, 0, 0, 0, 0], "Mo from the precursor alone": [0, 0, -0.016, -0.018, 0, 0, 0], "still_changing_in_the_last_cycle": "250 °C", "at_400_°C_where_the_cycles_give_no_growth": {"left_on_each_nm2": {"Si*": 16, "MoO2*": 8.0, "O*": 4.8, "Mo*": 1.2}, "most_limiting_step": "The face is still slowly filling with O, of which the doses remove less than they bring."}}, "RPBE": {"outcomes": {"50 to 425 °C": "no growth of Mo, with solid SiO2 favoured", "450 to 500 °C": "self-limited growth, with solid MoSi2 favoured", "525 °C": "self-limited growth, with solid Mo5Si3 favoured", "550 to 600 °C": "self-limited growth", "625 to 650 °C": "etching"}, "°C": [100, 150, 200, 250, 300, 350, 400], "Mo in a cycle": [0, 0, 0, 0, 0, 0, 0.009], "Mo from the precursor alone": [0, 0, 0, 0, 0, 0, -0.038], "at_400_°C_where_the_cycles_give_no_growth": {"left_on_each_nm2": {"Si*": 17, "Mo*": 1.9, "MoO2Cl*": 1.8, "O*": 1.6}, "most_limiting_step": "SiO* → SiO(g), in the dose and purge of Si2H6. Its barrier on the bare face is 3.64 eV. Made ten times faster both ways, it raises the growth a few cycles later from 0.009 to 0.14, the most of 9 tried that pile up no residue. Over the last 20 of 200 more cycles the mean growth is 0.14 with that haste, and 0.009 without. The gas's vapour pressure may be what limits it."}}, "rev-vdW-DF2, if every adsorbate crowds every other": {"50 to 175 °C": "no growth of Mo, with solid MoO2 favoured", "200 to 425 °C": "no growth of Mo, with solid SiO2 favoured", "450 to 475 °C": "no growth of Mo, with solid MoO2 favoured", "500 to 525 °C": "no growth of Mo, with solid SiO2 favoured", "550 to 625 °C": "self-limited growth, with solid SiO2 favoured", "650 °C": "self-limited growth, with solid MoSi2 favoured"}, "rev-vdW-DF2, if a metal atom can join or leave the film with one halogen, as at a kink": {"50 to 550 °C": "no growth of Mo, with solid SiO2 favoured", "575 to 650 °C": "self-limited growth, with solid SiO2 favoured"}}, "one_simulated_cycle": {"about": "Cycle 17 of rev-vdW-DF2's simulation at 575 °C, on each nm². Only the largest amounts are given.", "doses": [{"dose": "MoO2Cl2", "gases_given_off_less_taken_up": {"MoO2Cl2(g)": -1.1, "MoO2Cl(g)": 0.81, "SiCl2(g)": 0.64, "SiO(g)": 0.15, "MoOCl2(g)": 0.013}, "left_after_its_purge": {"Si*": 16, "MoO2*": 4.6, "O*": 4.3, "Mo*": 2.0, "MoO3*": 1.1, "SiO*": 0.48}}, {"dose": "Si2H6", "gases_given_off_less_taken_up": {"H2(g)": 1.7, "Si2H6(g)": -0.56, "SiO(g)": 0.32}, "left_after_its_purge": {"Si*": 17, "MoO2*": 4.6, "O*": 4.3, "Mo*": 2.0, "MoO3*": 1.1, "SiO*": 0.11}}]}, "simulated_window_up_to_400_°C": {"rev-vdW-DF2": "none", "r²SCAN+rVV10": "none", "optB88-vdW": "none", "RPBE": "none", "agreement": "No functional has one.", "rev-vdW-DF2, if every adsorbate crowds every other": "none", "rev-vdW-DF2, if a metal atom can join or leave the film with one halogen, as at a kink": "none"}}